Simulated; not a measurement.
{"fragment": "Ti(CH3)(NH2)Cp2", "formula": "TiC11H15N", "abbreviations": {"Cp": "cyclopentadienyl, C5H5"}, "face": "TiN(100)", "about": "Part of a network of reactions for the thermal atomic layer deposition of TiN on itself. The slab was cut from the crystal at rev-vdW-DF2's lattice (a = 4.230 Å), and is 6.4 Å thick, with its lowest 50% of atoms held and N and Ti outermost. In rev-vdW-DF2 it had the lowest surface energy of 6 endings with the film's own formula, of 6 low-index faces that aren't polar, each in its smallest cell. In rev-vdW-DF2's tests of this slab with Cl, CO and an adatom, a finer k-mesh than the energies' moved an energy of adsorption by up to 0.03 eV (1.4%), a wider cell (where the site was the same) by 0.010 eV (0.5%), and more held layers by 0.12 eV (6.2%), where the percentages are of those energies' mean size. Its low work function can bring the program's warning of density in the vacuum, but 7.5 Å more vacuum moved the energies of NH₃, NH₂ and Br by under 0.001 eV (0.1% of their binding). Vibrations are taken on a rigid slab, so by the reduced mass the stretch of a bond to one of its N, other than H's, can be a quarter or more too low.", "method": "Plane-wave PAW DFT. rev-vdW-DF2 made the structures and vibrations, from starts that learned potentials proposed, and r²SCAN+rVV10, optB88-vdW and RPBE are single points on those structures. optB88-vdW is close kin to rev-vdW-DF2, so their agreement shows little, and RPBE has no dispersion, so it binds large fragments too weakly. A star marks what is adsorbed. Each fragment is alone in its cell on a clean face, where a film that grows is crowded and rough. Energies are electronic, with no zero-point energy unless they say so. The slab is Ti60N60, with its lowest 60 atoms held, in a cell of 1.34 nm² by 27.5 Å, with a dipole correction. Its k-mesh is 2×2 shifted for structures and 2×2 shifted for energies, which are extrapolated from a Gaussian smearing of 0.2 eV. Each energy had a search for lower electronic states. rev-vdW-DF2's also tested for a magnet, and the other methods have spin only where it found one. Free molecules and solids were relaxed in rev-vdW-DF2 too, in cells and meshes of their own, and each method has one cutoff for them and the slab. Atoms count as bonded within 1.22 times the sum of their covalent radii plus 0.1 Å, and hollows of different stacking aren't told apart. Wavenumbers are with the slab held still, so by the reduced mass the stretch of a bond to one of its atoms is too low, by up to about half where that atom is much the lighter.", "search": "The learned potential PET-MAD relaxed 112 starts, which were made by docking it at random sites. It then tried 96 changes to the lowest. Another learned potential relaxed 144 more starts. DFT relaxed 4 of the proposed structures.", "known_errors": ["Against 9 binding energies of H, O and small molecules on Ru, Rh and Ir, derived from measurements, the mean absolute error was 0.33 eV (29% of the mean size) in rev-vdW-DF2, 0.49 (43%) in r²SCAN+rVV10, 0.33 (29%) in optB88-vdW and 0.29 (25%) in RPBE. In rev-vdW-DF2, all of them were too strong. RPBE's error is mostly that of NH₃ and two alkanes, which it binds too weakly or not at all. In rev-vdW-DF2, 7 differences between them of over 0.2 eV (0.61 on average) were 25% off, and 100% had the right sign. So rev-vdW-DF2 missed our pass mark (0.2 eV and 25%, with differences under 50% off and 85% right in sign). Trends between faces are barely tested. No measured case had a halogen, a precursor or a large ligand, or was on Mo or a compound.", "In all 26 whole reactions that were checked against tabulated enthalpies (of metal halides, carbonyls and RuO₄), all four methods put the way from the gaseous precursor to the film too far uphill, by a mean 1.6 to 1.9 eV a molecule (47% to 57% of the mean size). Their spread doesn't show this error, and how it's shared among the steps is unknown.", "A random 75 early fragments were searched again, about three times as hard and from another seed. In rev-vdW-DF2 that found a state over 0.1 eV lower (3% of a mean formation energy) in 6 of them, by at most 0.8 eV. The larger ones among them had had about 50 to 65 starts on PET-MAD, where later ones have 112."], "first_starts_that_became_something_else_on_PET-MAD": {"Ti(NH2)Cp2* + CH3*": 2, "Ti(cyclo[CH(NH2)CHCHCHCH])(CH3)(Cp)*": 1, "Ti(CH3)Cp2* + NH2*": 1, "Ti([CH]1[CH][CH][CH]([CH]2[CH][CH][CH][CH]2)[CH]1)(CH3)(NH2)*": 1, "others": 1}, "formation_energy_eV": {"reaction": "Ti(solid) + 11 CH4(g) + NH3(g) → Ti(CH3)(NH2)Cp2* + 16 H2(g)", "rev-vdW-DF2": 9.17, "r²SCAN+rVV10": 10.18, "optB88-vdW": 8.78, "RPBE": 12.4, "range": "3.62 eV, 36% of their mean size (1.40 eV without RPBE)", "signs": "agree"}, "in_rev-vdW-DF2": {"bonded": "N to 1 Ti", "bonds_to_the_slab_Å": {"N26–Ti(s)": [2.29]}, "own_bonds_Å": {"Ti1–C2": 2.19, "Ti1–C6": 2.4, "Ti1–C8": 2.4, "C6–C8": 1.42, "Ti1–C10": 2.42, "C8–C10": 1.41, "Ti1–C12": 2.41, "C10–C12": 1.42, "Ti1–C14": 2.41, "C6–C14": 1.41, "C12–C14": 1.42, "Ti1–C16": 2.4, "Ti1–C18": 2.4, "C16–C18": 1.42, "Ti1–C20": 2.41, "C18–C20": 1.41, "Ti1–C22": 2.41, "C20–C22": 1.42, "Ti1–C24": 2.42, "C16–C24": 1.41, "C22–C24": 1.42, "Ti1–N26": 2.1}, "bader_charge_e": -0.25, "bader_charges_e": {"Ti1": 1.71, "C2": -0.39, "C6": -0.14, "C8": -0.14, "C10": -0.1, "C12": -0.13, "C14": -0.13, "C16": -0.14, "C18": -0.14, "C20": -0.11, "C22": -0.13, "C24": -0.12, "N26": -1.22}, "work_function_eV": {"clean": 3.18, "with_it": 2.75}, "d_band_centre_of_the_bonded_atoms_when_clean_eV": 0.79, "moment_of_the_cell_μB": 0.38, "largest_move_of_a_slab_atom_Å": 0.14, "wavenumbers_cm-1": "36 41 46 52 62 72 78 145 198 211 219 231 233 255 257 275 296 311 324 386 435 452 464 588 594 594 600 607 736 763 767 771 781 794 803 808 810 830 831 832 837 879 888 891 898 1005 1008 1014 1018 1031 1051 1057 1060 1062 1132 1133 1251 1254 1364 1368 1369 1373 1381 1430 1431 1436 1438 1438 1509 2890 2990 3000 3099 3102 3128 3131 3137 3142 3150 3154 3158 3163 3349 3424", "poses_and_their_eV_above_it_on_the_structures_mesh": [["N to 1 Ti", 0.0], ["N to 1 Ti", 0.16]], "structure_Å": "Ti1 0.00 0.00 3.94; C2 1.74 0.43 2.66; H3 1.43 1.31 2.07; H4 2.72 0.63 3.13; H5 1.82 -0.48 2.05; C6 -0.29 -1.60 5.70; H7 -0.93 -1.38 6.55; C8 1.10 -1.33 5.60; H9 1.72 -0.86 6.36; C10 1.55 -1.81 4.34; H11 2.57 -1.75 3.97; C12 0.44 -2.35 3.66; H13 0.46 -2.76 2.65; C14 -0.70 -2.23 4.50; H15 -1.71 -2.56 4.26; C16 -1.17 1.30 5.59; H17 -1.74 0.82 6.37; C18 0.21 1.66 5.66; H19 0.87 1.48 6.50; C20 0.56 2.29 4.44; H21 1.54 2.67 4.18; C22 -0.59 2.31 3.61; H23 -0.63 2.70 2.60; C24 -1.66 1.72 4.33; H25 -2.68 1.59 3.98; N26 -1.22 -0.33 2.27; H27 -2.03 0.30 2.25; H28 -1.63 -1.27 2.27; Ti(s) -0.97 -0.27 -0.01"}, "run_times": ["a search for a fragment's poses with the learned potential PET-MAD (148 atoms): 1,044 s on 16 vCPUs (Intel Xeon).", "relaxations with a learned potential, and not DFT (148 atoms): 43 s on one shared H100.", "rev-vdW-DF2 relaxation of a slab, 5 runs (120 to 148 atoms): 53 to 2,147 s each on 16 vCPUs (AMD EPYC, Intel Xeon).", "rev-vdW-DF2 single point on a slab, with a search for lower electronic states, 3 runs (120 to 148 atoms): 42 to 694 s each on 16 vCPUs (AMD EPYC).", "r²SCAN+rVV10 single point on a slab, with a search for lower electronic states, 2 runs (120 to 148 atoms): 413 to 1,780 s each on 16 vCPUs (Intel Xeon).", "optB88-vdW single point on a slab, with a search for lower electronic states, 2 runs (120 to 148 atoms): 58 to 1,180 s each on 16 vCPUs (AMD EPYC, Intel Xeon).", "RPBE single point on a slab, with a search for lower electronic states, 2 runs (120 to 148 atoms): 42 to 1,878 s each on 16 vCPUs (AMD EPYC, Intel Xeon).", "rev-vdW-DF2 force constants of an adsorbate by finite differences in the DFT code, 5 runs (148 atoms): 1,780 to 6,173 s each on 16 vCPUs (AMD EPYC, Intel Xeon)."]}